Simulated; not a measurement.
{"formula": "Pb0.491Sr0.509S", "space_group": "Fm-3m", "property": "random alloy", "of": {"alloy": "Pb1-xSrxS", "x": 0.509}, "method": {"name": "r²SCAN+rVV10 on a special quasirandom cell of 110 atoms, at 0 K and without the entropy of mixing; the gap is HSE06's without spin–orbit coupling, self-consistent on one k-point, plus what a dense mesh adds in the end members, and with degenerate band edges averaged", "program": "The DFT code, and icet 4.0 for the arrangement", "known_error": "In our tests on seven alloys with a gap and no moments, whose interaction parameters were between 0 and 0.25 eV, those lay 0.03 eV from measured or fitted values on average, usually above."}, "notes": ["The distances are means over each shared site's 6 nearest atoms.", "The formation energy is relative to fcc Sr (ferromagnetic in r²SCAN+rVV10, unlike the real metal; the moments lower that metal by about 8 meV per Sr atom), fcc Pb and orthorhombic S₈."], "structure": {"cell": {"a": 5.986}, "sites": [[{"Pb": 0.491, "Sr": 0.509}, "4a", 0, 0, 0], ["S", "4b", 0.5, 0.5, 0.5]], "relaxed_in": "r²SCAN+rVV10", "starting_structure": "one between the relaxed PbS and SrS, both begun in the structure of PbS, which is a measured one from the Crystallography Open Database"}, "values": {"band_gap_eV": null, "end_members_gaps_in_this_structure_eV": {"PbS": 0.8, "SrS": 3.44}, "mixing_energy_meV_per_atom": 2.9, "interaction_parameter_eV_per_shared_site": 0.023, "formation_energy_eV_per_atom": -1.594, "density_g_per_cm3": 5.52, "volume_Å3_per_atom": 26.81, "volume_above_vegards_law_percent": 0.3, "mean_nearest_neighbour_distances_Å": {"Pb–S": 3.0, "Sr–S": 2.99}}, "ground_state": {"method": "r²SCAN+rVV10", "program": "dft", "energy_above_hull_meV_per_atom": 13}, "notes_on_the_results": {"notes": ["Its gap in HSE06 has no value. Taken as they stand, this cell's levels give 2.52 eV, but that is 0.4 eV above the line between the end members' gaps, and so small a cell probably lacks the clusters that would narrow it.", "Among measured and predicted phases the hull is of SrPbS2 (P4/mmm) and Sr3PbS4 (Pm-3m), and lies 10 meV per atom below the end members in this structure, from which the mixing energy is taken.", "The structure is the supercell's average, in PbS's symmetry, and the atoms lie up to 0.04 Å from its sites. A learned potential took the relaxation's first steps, and DFT finished it."]}, "run_times": {"this_property": ["r²SCAN+rVV10 single point, 7 runs (2 atoms): from 3 s (6×6×6 k-mesh) to 8 s (440 k-points) on 4 vCPUs, summing to 36 s.", "r²SCAN+rVV10 relaxation, 5 runs (2 atoms): from 5 s (7×7×7 k-mesh, 5 steps) to 6 s (6×6×6 k-mesh, 4 steps) on 4 vCPUs, summing to 26 s.", "r²SCAN+rVV10 relaxation (110 atoms, 2×2×2 k-mesh, 4 steps): 2.3 min on 16 vCPUs (AMD EPYC).", "r²SCAN+rVV10 single point with band energies, 6 runs (2 atoms): from 3 s (432 k-points, bands at 12 k-points) to 9 s (432 k-points, bands at 97 k-points) on 4 vCPUs, summing to 35 s.", "r²SCAN+rVV10 single point with band energies (110 atoms, 1 k-point, bands at 7 k-points): 50 s on 16 vCPUs (AMD EPYC).", "r²SCAN+rVV10+SOC single point with band energies, 4 runs (2 atoms): from 3 s (6×6×6 k-mesh, bands at 7 k-points) to 7 s (55 k-points, bands at 3 k-points) on 4 vCPUs, summing to 22 s.", "r²SCAN+rVV10+SOC single point with band energies (110 atoms, 1 k-point, bands at 1 k-point): 2.2 min on 16 vCPUs (AMD EPYC).", "The learned potential PET-MAD, first guess at the structure, which DFT may not use (2 atoms): 15 s on 4 vCPUs (AMD EPYC).", "The learned potential PET-MAD, relaxations of the shaken end members, with the choice of their supercell (110 atoms): 41 s on 4 vCPUs (AMD EPYC).", "HSE06 single point with band energies, 4 runs (2 atoms, bands at 3 k-points): from 6 s (6×6×6 k-mesh) to 9 s (7×7×7 k-mesh) on 16 vCPUs, summing to 30 s.", "icet and the learned potential PET-MAD, search for a special quasirandom structure, and its relaxation to start DFT from (110 atoms): 33 s on 4 vCPUs (AMD EPYC).", "HSE06 single point with unfolded bands (110 atoms, 1 k-point, bands at 2 k-points): 23 min on 32 vCPUs (AMD EPYC).", "Together these used 14 vCPU-hours.", "Of these, the runs added for a random alloy's supercell (methods run: r²SCAN+rVV10, a learned potential, HSE06, r²SCAN+rVV10+SOC) used 14 vCPU-hours.", "A calculation may also rest on runs that weren't added for it.", "Its runs, timed or not, include those on its pure end members."]}}